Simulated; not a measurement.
{"formula": "SnBiP2", "space_group": "R-3m", "property": "electric field gradients and quadrupole couplings", "method": {"name": "r²SCAN", "program": "dft", "known_error": "In our tests on 74 crystals, 83 quadrupole couplings of various elements lay typically 10% from the measured ones, and within 25% four times in five, though small ones can be far off."}, "notes": ["The gradients are for atoms at rest. Vzz is the tensor's principal value of largest size. A coupling is the size of eQVzz/h, for the isotope's tabulated quadrupole moment Q (Stone, IAEA, INDC(NDS)-0833, 2021, and for Bi arXiv:2503.19488). The gradients are calculated with harder PAW data than usual, which can change the gradients at elements other than Bi by about a tenth.", "Spin–orbit coupling is left out, which can move the gradients at and beside Sn and Bi. In our tests it moved some heavy elements' by next to nothing, and Bi's in Bi₂Se₃ by over half."], "caution": "Some of these results are doubtful; see the notes after them.", "structure": {"cell": {"a": 4.01, "c": 19.765}, "sites": [["Sn", "3a", 0, 0, 0], ["Bi", "3b", 0, 0, 0.5], ["P", "6c", 0, 0, 0.255]], "relaxed_in": "r²SCAN", "starting_structure": "a calculated one from the Alexandria database"}, "values": {"sites": {"Sn": {"Vzz_1e21_V_per_m2": 1.02, "asymmetry": 0.0}, "Bi": {"Vzz_1e21_V_per_m2": -2.01, "asymmetry": 0.0, "Vzz_axis": "along c", "isotope": "209Bi", "quadrupole_coupling_size_MHz": 20.6, "highest_NQR_line_MHz": 3.43}, "P": {"Vzz_1e21_V_per_m2": 0.24, "asymmetry": 0.0}}}, "ground_state": {"method": "r²SCAN", "program": "dft", "energy_above_hull_meV_per_atom": 111, "magnetic_order": "none"}, "notes_on_the_results": {"notes": ["At Bi, a coarser mesh of k-points changes the gradient by 7%.", "By Löwdin's projections, Bi's p orbital along the axis of Vzz holds 0.85 electrons, and the two across it 0.86 each on average. These counts move charge from anions to cations, so they compare only between sites with like neighbours, and to about 0.03 electron. In our tests an imbalance of under 0.2 electron followed the gradient poorly.", "At Sn and P, a coarser mesh of k-points may change the gradient by up to a quarter, or by 0.04 × 10²¹ V/m² where it is small.", "The remaining notes are on the crystal's structure and ground state.", "Spin–orbit coupling takes the ground state's density of states at the Fermi level from 0.41 to 0.52 per eV per atom."]}, "run_times": {"this_property": ["r²SCAN single point with electric field gradients (4 atoms, 10,976 k-points, 800 eV cutoff): 29 s on 16 vCPUs (Intel Xeon).", "r²SCAN single point with electric field gradients (4 atoms, 4,000 k-points, 800 eV cutoff): 58 s on 4 vCPUs (Intel Xeon).", "r²SCAN single point (4 atoms, 2,704 k-points): 33 s on 4 vCPUs (Intel Xeon).", "Together these used 14 vCPU-minutes."]}}